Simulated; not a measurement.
{"formula": "FeO", "space_group": "C2/m", "property": "the paramagnet's gap, local moment and mass enhancement, from its frontier d bands alone", "method": {"name": "DMFT on the frontier bands, starting from the crystal as relaxed in r²SCAN+U (U = 2.5 eV on Fe)", "program": "w2dynamics 1.1.5; Quantum ESPRESSO 7.5; our DFT code; TRIQS 4.0.2", "settings": {"bands": "r2scan", "kelvin": 600}, "run_in": "r²SCAN+DMFT on the frontier bands at 600 K", "in_general": "Dynamical mean-field theory, by quantum Monte Carlo without magnetic order, on only the r²SCAN d bands at the Fermi level, which must stand apart. U and J come from the constrained RPA, raised by 15% (PBEsol's by 30%) where only some d orbitals count. Only density–density terms are kept. Correlations between atoms, spin–orbit coupling and other bands, which may narrow a gap, are left out. Quantum ESPRESSO gives the bands, our DFT code U and J, w2dynamics the impurity's solution, and TRIQS the lattice sums. Our own scripts choose the bands, run the loop, fit the self-energy, and derive gaps, masses and γ.", "caveats": ["Real wüstite lacks some of its Fe. This is ideal FeO, starting from the slightly rhombohedral cell that was measured at 10 K."]}, "values": {"paramagnet's_state_by_DMFT_on_the_frontier_bands_(insulator_semimetal_bad_metal_damped_metal_or_Fermi_liquid)": null, "paramagnet's_gap_by_DMFT_on_the_frontier_bands_in_eV": null, "gap_clear_of_the_other_bands_in_DMFT_on_the_frontier_bands": null, "mass_enhancement_by_DMFT_on_the_frontier_bands": null, "electronic_heat_capacity_coefficient_γ_by_DMFT_on_the_frontier_bands_per_formula_unit_in_mJ/(mol_K²)": null, "paramagnet's_lasting_local_moment_along_one_axis_by_DMFT_on_the_frontier_bands_in_μB": null, "instantaneous_local_moment_along_one_axis_by_DMFT_on_the_frontier_bands_in_μB": null}, "structure": {"cell": {"a": 5.113, "b": 3.202, "c": 3.185, "beta": 127.23}, "sites": [["Fe", "2a", 0, 0, 0], ["O", "2d", 0, 0.5, 0.5]], "relaxed_in": "r²SCAN+U (U = 2.5 eV on Fe)", "starting_structure": "a measured one from the Crystallography Open Database"}, "notes_on_the_results": {"notes": ["DMFT of the paramagnet at 600 K, by w2dynamics and TRIQS on Fe's d bands alone, which in Quantum ESPRESSO's r²SCAN (with PBEsol's pseudopotentials) without spin are 5.19 eV wide and hold 6 electrons in five orbitals on each Fe. The constrained RPA, by our DFT code, gives U = 5.5 and J = 0.59 eV. They aren't raised where all five orbitals count, so a like crystal in which fewer count is treated as more strongly correlated. Our DFT code gives the width as 5.45 eV, but the results rest on Quantum ESPRESSO's. Without spin, r²SCAN split the d orbitals of the high-spin salts Li₆MnCl₈, MnPS₃ and CoCl₂ about twice as far as PBEsol did.", "The loop did not settle: its occupations or self-energy were still changing after 48 iterations; the Monte Carlo's chains were in different spin states of Fe. That happens close to a Mott transition or a change of spin state, and in a lightly doped Mott insulator. The state and numbers below are only those of its last iterations, and don't count as results.", "The paramagnet has a gap of about 1.5 eV, where the bands have none. Different parts of the samples give 1.0 to 2.1 eV, so its size isn't settled.", "The number of electrons on each Fe fluctuates by ±0.24. Electrons in each orbital, lowest level first (z lies about along the site's two shortest bonds, and x across those, towards a neighbouring O): t₂g (dxy) 1.87; t₂g 1.26; t₂g 1.26; eg (dx²−y²) 0.80; eg (dz²) 0.80. The bands have 1.98, 1.91, 1.91, 0.15 and 0.06. One of the orbitals exchanges electrons with the neighbours too seldom to be sampled, and takes the free ion's self-energy (Hubbard-I).", "Its moment is 3.56 μB at any instant, as a root mean square along one axis, and 3.55 μB of that lasts rather than being screened. The states peak at roughly −2.7 and +2.7 eV from the middle of the gap. The gap is found from a self-energy that is continued from imaginary frequencies, so gaps that differ by under about 0.4 eV may differ only by noise."]}, "run_times": {"this_calculation": ["Quantum ESPRESSO, r²SCAN ground state and orbital-projected bands (2 atoms): 79 s on 16 vCPUs (Intel Xeon)."]}}